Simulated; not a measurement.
{"formula": "Pa2O2Se", "space_group": "P-3m1", "property": "relaxed structure and formation energy", "method": {"name": "r²SCAN", "program": "dft", "known_error": "On compounds of Pa to Cm in our tests, with or without rVV10, it missed over 50 measured formation enthalpies by 0.07 to 0.08 eV per atom and 147 volumes by 2.2% on average. Its competing phases and elements may have used any of our builds. Put on one zero, their energies agreed within 0.13 meV per atom in nine of ten, but about one magnetic run in fifty ended in another state."}, "notes": ["A learned potential took the relaxation's first steps, and DFT finished it. No distortion of lower symmetry was looked for, except any that an order of spins or orbitals brings, so the crystal may be unstable against one.", "The values with spin–orbit coupling rest on a further run, with no atom moved and the spins started along c. All the others leave it out. With Pa to Cm we haven't tested the coupling's effect on the formation energy against measurement, and it can differ much between functionals and between programs.", "The hull is built from a list of measured and predicted phases of these elements, in the same method. Most of those were relaxed by a learned potential and then loosely by DFT, which in a few left the potential's cell as it was.", "In our tests the cohesive energies of Th to Cm missed by up to 1 eV per atom.", "The states at the Fermi level are averaged over about 0.1 eV.", "Our list of phases has no other structure of this formula, so none was compared.", "Few compounds of Pa have been made, so a missing competing phase is likelier than usual.", "A partly filled 5f shell has several states in r²SCAN, and a calculation can end in one that is up to 0.1 eV per atom above the lowest, with another gap and another ranking of the magnetic orders.", "The moments on protactinium are the spins alone, without the orbital moment, which opposes the spin and is usually as large or larger. The real moments on protactinium, and their order, may be quite different, or they may vanish.", "Protactinium has no stable isotope, so this crystal is radioactive."], "caution": "Some of these results are doubtful; see the notes after them.", "structure": {"cell": {"a": 3.892, "c": 6.825}, "sites": [["Pa", "2d", "1/3", "2/3", 0.2859], ["O", "2d", "1/3", "2/3", 0.6264], ["Se", "1a", 0, 0, 0]], "relaxed_in": "r²SCAN", "before_relaxation": {"source": "a calculated one from the Alexandria database", "space_group": "P-3m1", "cell": {"a": 3.901, "c": 6.801}, "sites": [["Pa", "2d", "1/3", "2/3", 0.2831], ["O", "2d", "1/3", "2/3", 0.623], ["Se", "1a", 0, 0, 0]]}}, "values": {"formation_energy_eV_per_atom": -2.847, "energy_above_hull_meV_per_atom": 0, "cohesive_energy_eV_per_atom": 7.04, "band_gap_eV": 0.0, "states_at_fermi_level_per_eV_per_atom": 0.71, "unenhanced_sommerfeld_coefficient_mJ_per_K2_per_mol_of_atoms": 1.67, "density_g_per_cm3": 10.63, "volume_Å3_per_atom": 17.91, "magnetic_order": "antiferromagnetic", "kind_of_order_is_decided_in_this_method": true, "net_moment_μB_per_formula_unit": 0.0, "formation_energy_with_spin_orbit_eV_per_atom": -2.865, "band_gap_with_spin_orbit_eV": 0.0, "states_at_fermi_level_with_spin_orbit_per_eV_per_atom": 1.28, "dimensions_of_bonding": 3, "is_polar": false, "nearest_neighbours_Å": {"Pa–O": 2.32, "Pa–Se": 2.98}, "neighbours": {"Pa": "4 O (1 at 2.32 and 3 at 2.33 Å) and 3 Se at 2.98 Å", "O": "4 Pa (1 at 2.32 and 3 at 2.33 Å)", "Se": "6 Pa at 2.98 Å"}, "shortest_distances_of_other_pairs_Å": {"Pa–Pa": 3.69}, "lowest_mixture_of_other_formulas": [{"formula": "PaO2", "space_group": "Fm-3m", "share_of_atoms": 0.6, "formation_energy_eV_per_atom": -3.833, "structure_is_from": "the Materials Project"}, {"formula": "PaSe", "space_group": "C2/m", "share_of_atoms": 0.4, "formation_energy_eV_per_atom": -1.359, "structure_is_by_analogy": true}], "energy_above_that_mixture_meV_per_atom": -3}, "notes_on_the_results": {"notes": ["Through its 4 O and 3 Se, Pa shares edges with 12 Pa, and corners with 3 Pa.", "The formation energy is relative to tetragonal Pa, O₂ molecules and trigonal Se.", "The relaxed crystal is itself among the listed phases, one from Alexandria.", "Only some starts reach its moments, and DFT often gives such a metal moments that the real one lacks, so this one's may not be real.", "r²SCAN puts the filled 5f levels of protactinium too high and the empty ones too low, which can close a gap. Such salts are usually insulators, so the real crystal may well have a gap.", "Spin–orbit coupling's change in the states at the Fermi level is so large that it may come from a sharp peak in the density of states, and is then unreliable.", "Spin–orbit coupling takes its largest spin moment from 0.33 to 0.08 μB."]}, "run_times": {"relaxation_and_ground_state": ["The learned potential PET-MAD, first guess at the structure, which DFT may not use (5 atoms): 17 s on 4 vCPUs (Intel Xeon).", "r²SCAN single point, 13 runs: from 6 s (5 atoms, 405 k-points, light settings) to 20 s (5 atoms, 405 k-points, spin-polarised, light settings) on 4 vCPUs (Intel Xeon), summing to 2.9 min.", "r²SCAN single point, 6 runs (10 atoms, spin-polarised): from 8 s (250 k-points, light settings) to 68 s (768 k-points) on 16 vCPUs, summing to 2.5 min.", "r²SCAN relaxation (5 atoms, 450 k-points, 6 steps): 20 s on 4 vCPUs (Intel Xeon).", "r²SCAN relaxation, 2 runs (10 atoms, spin-polarised, 5 steps): 30 s (240 k-points) and 64 s (768 k-points) on 16 vCPUs (Intel Xeon).", "r²SCAN single point with band energies (10 atoms, 768 k-points, bands at 372 k-points, spin-polarised): 67 s on 16 vCPUs (Intel Xeon).", "r²SCAN single point with density of states (10 atoms, 135 k-points, 1,080-point k-mesh for the density of states, spin-polarised): 9 s on 16 vCPUs (AMD EPYC).", "r²SCAN+SOC single point with density of states, 2 runs (10 atoms, 135 k-points, 1,080-point k-mesh for the density of states): 2.4 to 2.7 min each on 16 vCPUs.", "r²SCAN+SOC single point with density of states (10 atoms, 135 k-points, 1,080-point k-mesh for the density of states): 10 min on 32 vCPUs (Intel Xeon).", "Together these used 8.4 vCPU-hours."]}}